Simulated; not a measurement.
{"formula": "TiS", "space_group": "P-6m2", "property": "barrier to an atom's migration", "of": {"atom": "S", "mechanism": "vacancy", "path": "the easiest"}, "method": {"name": "r²SCAN in a supercell, on paths from nudged elastic bands in the learned potential PET-MAD", "program": "The DFT code, with UPET 0.3.1 and ASE 3.30 for the paths"}, "notes": ["The barrier is the least energy, above the lowest form of one isolated vacancy, at which the hops that were found join into an endless path. The energy to make the vacancy, its binding to other defects, and zero-point motion are left out.", "The supercell has 54 atoms and repeats every 9.6 Å, with the crystal's lattice held. The vacancy is neutral, since the crystal is a metal.", "The potential's own values come from structures that the learned potential PET-MAD relaxed and DFT didn't. The potential was trained on r²SCAN.", "Fixed settings of the search for hops, unless a run says otherwise: BFGS relaxes the defect's forms to 0.015 eV/Å or for 150 steps, whichever comes first. A band starts with 5 to 9 images between its ends, and has springs of 1 eV/Å² and the improved tangent. FIRE moves it to 0.3 eV/Å or for 25 steps, and then, with its top image climbing and looser limits for the others, to 0.04 eV/Å or for 80 steps. A band that passes a resting place is split there. A top image that hasn't settled is then moved on its own, by BFGS. A hop is given up if its ends relax to other places, if over 0.12 eV/Å is left on its top image, or if an atom jumps over 2.2 Å between images. In a larger cell BFGS relaxes each form and saddle to 0.01 eV/Å or for 110 steps, with a saddle kept from moving along its band. Any band still running 120 minutes into the search is stopped, and so is any relaxation at 180 minutes.", "Fixed settings of DFT's correction of a hop: it takes up to 10 quasi-Newton steps, which start from the potential's force constants and move no atom over 0.2 Å. They end once the next is predicted to change the energy by under 0.02 eV, or 0.06 after the last that is allowed, and that change is added. A saddle whose first forces reach 0.15 eV/Å (rms) is also tested by a step off it, if any step is left."], "caution": "Some of these results are doubtful; see the notes after them.", "structure": {"cell": {"a": 3.266, "c": 3.212}, "sites": [["Ti", "1a", 0, 0, 0], ["S", "1d", "1/3", "2/3", 0.5]], "relaxed_in": "r²SCAN", "starting_structure": "a calculated one from the Materials Project"}, "values": {"barrier_eV": 3.32, "path_crosses_the_crystal": "in the ab plane", "hops_calculated_in_DFT": [{"between": "two S sites", "length_Å": 3.27, "direction": "along a", "saddle_above_the_lowest_form_eV": 3.32}, {"between": "two S sites", "length_Å": 3.21, "direction": "along c", "saddle_above_the_lowest_form_eV": 3.92}], "neighbours_of_the_moving_atom": {"at_the_limiting_saddle": "6 Ti at 2.32 to 2.58 Å and 1 S at 2.57 Å", "nearest_other_atom_there": "S at 3.42 Å", "nearest_Ti_there_had_they_not_moved": "2.19 to 2.65 Å", "nearest_Ti_when_it_is_on_its_lattice_site": "6 at 2.48 Å"}, "by_the_learned_potential_alone": {"barrier_without_size_correction_eV": 2.16, "energies_along_the_limiting_hop_without_size_correction_eV": [0.0, 0.64, 1.69, 2.14, 2.16, 2.15, 1.71, 0.65, 0.0], "limiting_hop_bows_by_Å": 0.5}}, "ground_state": {"method": "r²SCAN", "program": "dft", "energy_above_hull_meV_per_atom": 0, "magnetic_order": "none"}, "notes_on_the_results": {"notes": ["The barrier isn't corrected for the strain between the defect and its periodic copies, which is often worth 0.1 eV. The potential's correction, from a cell of 324 atoms (17.0 Å), wasn't applied, since the potential is too far from r²SCAN here.", "On the potential's vacancy and saddle, r²SCAN found forces of 0.12 eV/Å (rms). Relaxing them in r²SCAN moved atoms by up to 0.04 Å. That took 1 step for the vacancy and 1 step for the saddle.", "Joining hops into one network in all three directions takes 3.92 eV, by a calculation that rests partly on structures which only the potential relaxed.", "In the supercell the potential has 2.16 eV for the saddle that limits its own easiest path, and on the same structures, with no atom moved, a second potential, PET-OMat, has 2.22 eV.", "The search follows a limited number of forms and hops, and can miss a lower path. Of 3 candidate hops, 2 were followed to a saddle."]}, "run_times": {"this_property": ["The learned potential PET-MAD, relaxations and nudged elastic bands for a vacancy's hops (53 atoms, at least 2 paths, minima and saddles relaxed again with 323 atoms): 47 s on 16 vCPUs (Intel Xeon).", "The learned potential PET-MAD, finite-difference Hessian to precondition DFT's steps, 3 runs (53 atoms): 36 to 41 s each on 4 vCPUs, summing to 1.9 min.", "r²SCAN single point, 6 runs (53 atoms, 5×5×5 k-mesh): 26 to 69 s each on 16 vCPUs (AMD EPYC), summing to 4.2 min.", "Together these used 87 vCPU-minutes."]}}